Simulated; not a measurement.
{"formula": "LaMg2InGa", "space_group": "I4mm", "property": "relaxed structure and formation energy", "method": {"name": "r²SCAN", "program": "dft", "known_error": "On alloys and other crystals with few anions or none in our tests, it missed measured formation enthalpies by 0.05 eV per atom and volumes by 1.5% on average. Its competing phases and elements may have used any of our builds. Put on one zero, their energies agreed within 0.13 meV per atom in nine of ten, but about one magnetic run in fifty ended in another state."}, "notes": ["A learned potential took the relaxation's first steps, and DFT finished it. No distortion of lower symmetry was looked for, except any that an order of spins or orbitals brings, so the crystal may be unstable against one.", "The hull is built from a list of measured and predicted phases of these elements, in the same method. Most of those were relaxed by a learned potential and then loosely by DFT, which in a few left the potential's cell as it was.", "The states at the Fermi level are averaged over about 0.1 eV.", "Our list of phases has no other structure of this formula, so none was compared."], "values": {"formation_energy_eV_per_atom": -0.487, "energy_above_hull_meV_per_atom": 4, "cohesive_energy_eV_per_atom": 3.0, "band_gap_eV": 0.0, "states_at_fermi_level_per_eV_per_atom": 0.31, "unenhanced_sommerfeld_coefficient_mJ_per_K2_per_mol_of_atoms": 0.72, "density_g_per_cm3": 5.0, "volume_Å3_per_atom": 24.73, "magnetic_order": "none", "dimensions_of_bonding": 3, "is_polar": true, "nearest_neighbours_Å": {"In–Ga": 2.63, "Mg–Ga": 2.78, "La–Ga": 3.41}, "neighbours": {"La": "4 Ga at 3.41 Å, 4 In at 3.49 Å and 8 Mg (4 at 3.62 and 4 at 3.95 Å)", "Mg": "2 Ga at 2.78 Å, 2 In at 2.90 Å, 4 Mg at 3.19 Å and 4 La (2 at 3.62 and 2 at 3.95 Å)", "In": "1 Ga at 2.63 Å, 4 Mg at 2.90 Å and 4 La at 3.49 Å", "Ga": "1 In at 2.63 Å, 4 Mg at 2.78 Å and 4 La at 3.41 Å"}, "lowest_mixture_of_other_formulas": [{"formula": "LaMg2Ga2", "space_group": "I4/mmm", "share_of_atoms": 0.5, "formation_energy_eV_per_atom": -0.523, "structure_is_from": "OQMD"}, {"formula": "LaMg2In2", "space_group": "I4/mmm", "share_of_atoms": 0.5, "formation_energy_eV_per_atom": -0.46, "structure_is_from": "OQMD"}], "energy_above_that_mixture_meV_per_atom": 4}, "structure": {"cell": {"a": 4.508, "c": 12.17}, "sites": [["La", "2a", 0, 0, 0], ["Mg", "4b", 0, 0.5, 0.2332], ["In", "2a", 0, 0, 0.3835], ["Ga", "2a", 0, 0, 0.6]], "relaxed_in": "r²SCAN", "before_relaxation": {"source": "a calculated one from the Open Quantum Materials Database", "space_group": "I4mm", "cell": {"a": 4.514, "c": 12.212}, "sites": [["La", "2a", 0, 0, 0], ["Mg", "4b", 0, 0.5, 0.232], ["In", "2a", 0, 0, 0.3822], ["Ga", "2a", 0, 0, 0.5995]]}}, "notes_on_the_results": {"notes": ["The formation energy is relative to double hcp La, hcp Mg, tetragonal In and α-Ga.", "No lower state came from starting with parallel or opposed spins."]}, "run_times": {"relaxation_and_ground_state": ["The learned potential PET-MAD, first guess at the structure, which DFT may not use (5 atoms): 16 s on 4 vCPUs (AMD EPYC).", "r²SCAN single point, 9 runs: from 7 s (5 atoms, 243 k-points, light settings) to 18 s (10 atoms, 128 k-points, spin-polarised, light settings) on 4 vCPUs (AMD EPYC), summing to 1.7 min.", "r²SCAN single point (10 atoms, 144 k-points, spin-polarised, light settings): 12 s on 16 vCPUs (AMD EPYC).", "r²SCAN relaxation (5 atoms, 288 k-points, 6 steps): 15 s on 4 vCPUs (AMD EPYC).", "r²SCAN single point with band energies (5 atoms, 400 k-points, bands at 172 k-points): 13 s on 4 vCPUs (AMD EPYC).", "Together these used 13 vCPU-minutes."]}}